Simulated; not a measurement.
{"material": "amorphous Si₅₂B₃₄P₁₄ oxide", "family": "silicate glasses and oxynitrides", "design": {"base": "Si", "second": "P", "second_percent": 14, "third": "B", "third_percent": 34, "fourth": null, "fourth_percent": 0, "nitrogen": 0}, "nominal_atomic_percent": {"B": 11.72, "O": 65.52, "P": 4.83, "Si": 17.93}, "method": "One cell of this glass, which learned potentials quenched from the melt and DFT then relaxed. One cell's values scatter about the glass's. Springs kept the hot anions from pairing. So fast a quench leaves more disorder than a real glass has, and the composition may really crystallise or unmix. VASP then calculated the cells in r²SCAN+rVV10 at one k-point, without spin. A cell counts as relaxed if no force is over 0.15 eV/Å. A learned potential proposes how the ions follow a strain or a field, and directions in which it slides are pinned. That can leave one cell's modulus a fifth too high. The moduli are Voigt's averages, an upper bound. Neighbours are counted within 1.32 times the cation's usual distance to its three nearest anions, and their means are over the cations. The mean bond length averages each kind of bond's median. The formation energy is from the elements' crystals and molecules, whose runs had their own cutoff and k-meshes, with no correction. The electrons' responses are plain r²SCAN's. The spectrum is of independent electrons on a finer mesh, with the empty bands raised by HSE06's shift. Tauc's line is fitted where α is 30,000 to 200,000 per cm, and no gap is given where it ends well below the cells' lowest transitions. The index is at 633 nm, from ε∞ in a finite field, with that spectrum's dispersion.", "check_against_measurements": {"summary": "Against measurements on dense films and bulk glasses of oxides and oxynitrides, this method's mean error, and its root-mean-square error in a change, were: density 1% low and 5% (45 cases); Young's modulus 18% low and 21% (29 cases); index 1% high and 3% (34 cases); dielectric constant κ 3% low and 37% (76 cases); Tauc gap 13% low and 23% (31 cases, and 1 with no value). Over amorphous materials of all sorts, they were 1% high and 2% for 50 bond lengths, and 1% high and 13% for 53 coordination numbers. No formation energy or thermal conductivity was compared.", "properties": {"density": {"bar": "met", "least_change_taken_as_resolved": "12%"}, "Young's modulus": {"bar": "missed, with an error in a change of 21% (23% among films), against a bar of 11% and 64% for predicting no change", "least_change_taken_as_resolved": "26%"}, "refractive index": {"bar": "missed, with an error in a change of 4.1% among films, against a bar of 3.5% and 19% for predicting no change", "least_change_taken_as_resolved": "7%"}, "dielectric constant κ": {"bar": "missed, with an error in a change of 37% (45% among films), against a bar of 15% and 90% for predicting no change", "least_change_taken_as_resolved": "45%"}, "Tauc gap": {"bar": "missed, with an error in a change of 23%, against a bar of 9% and 39% for predicting no change", "least_change_taken_as_resolved": "26%"}, "mean bond length": {"bar": "missed, with an error in a change of 2.7% among films, against a bar of 2% and 22% for predicting no change", "least_change_taken_as_resolved": "4%"}, "mean coordination number": {"bar": "missed, with an error in a change of 13% (15% among films), against a bar of 10% and 69% for predicting no change", "least_change_taken_as_resolved": "17%"}}}, "atoms_in_the_cell": {"B": 11, "O": 63, "P": 5, "Si": 17}, "density_g_per_cm3": 2.312, "youngs_modulus_gpa": 50.826, "mean_coordination": 3.727, "mean_bond_length_angstrom": 1.539, "formation_energy_ev_per_atom": -2.721, "static_dielectric_constant": 4.11, "refractive_index": 1.503, "tauc_gap_ev": 7.744, "bulk_modulus_gpa": 25.004, "shear_modulus_gpa": 21.885, "electronic_dielectric_constant": 2.234, "hse06_gap_between_levels_at_gamma_ev": 6.78, "failures": [], "structure_from_the_learned_potential": {"cubic_cell_side_angstrom": 10.92, "positions_angstrom": {"B": [[6.596, 8.283, 9.113], [3.087, 4.469, 6.372], [3.845, 0.446, 0.472], [7.648, 9.16, 0.238], [7.307, 2.886, 2.272], [0.989, 1.72, 2.408], [2.218, 6.25, 8.518], [7.131, 5.64, 6.39], [0.69, 5.315, 7.177], [3.727, 9.167, 5.415], [3.582, 5.06, 10.284]], "O": [[8.639, 0.252, 5.471], [7.805, 4.166, 2.01], [1.607, 0.675, 3.016], [1.415, 5.492, 1.652], [1.776, 4.725, 6.543], [6.702, 8.494, 10.453], [6.113, 3.164, 8.278], [7.429, 6.915, 6.07], [2.91, 9.043, 9.213], [10.904, 9.586, 1.459], [7.231, 9.734, 1.412], [7.706, 8.238, 8.33], [10.322, 4.983, 6.911], [10.866, 7.391, 2.642], [8.739, 2.907, 7.662], [10.645, 10.905, 7.151], [10.679, 2.193, 2.873], [4.886, 5.081, 9.431], [5.793, 6.411, 3.596], [0.926, 6.342, 8.026], [1.851, 7.913, 1.079], [10.552, 4.849, 3.499], [5.04, 8.567, 2.461], [5.364, 8.182, 8.57], [4.715, 10.325, 0.615], [7.895, 4.604, 5.988], [3.916, 4.022, 7.423], [3.787, 6.047, 0.421], [2.418, 5.44, 9.542], [0.64, 2.342, 7.527], [3.486, 3.838, 2.464], [7.703, 5.16, 10.555], [7.756, 1.823, 1.534], [4.334, 8.065, 4.824], [6.39, 2.712, 3.242], [9.434, 3.384, 0.283], [2.002, 0.281, 8.045], [4.081, 1.602, 1.15], [5.614, 0.141, 3.005], [3.659, 4.47, 5.131], [9.873, 0.777, 0.264], [9.646, 5.669, 1.174], [1.516, 0.859, 5.643], [8.934, 9.292, 10.693], [1.676, 9.126, 3.228], [2.747, 0.35, 10.58], [0.052, 10.04, 4.701], [3.401, 3.723, 10.746], [6.77, 9.524, 6.196], [1.579, 2.399, 1.378], [3.358, 6.821, 2.92], [3.112, 10.148, 4.738], [9.905, 3.036, 5.221], [4.023, 2.028, 4.188], [3.776, 9.236, 6.768], [9.283, 8.782, 6.308], [7.133, 0.799, 7.628], [6.128, 1.095, 5.312], [0.515, 10.003, 9.883], [3.234, 6.878, 7.83], [1.595, 3.267, 4.24], [5.999, 5.439, 7.218], [7.788, 1.812, 9.865]], "P": [[5.237, 4.433, 8.12], [0.962, 0.987, 7.084], [4.735, 7.396, 3.459], [8.561, 4.642, 0.691], [0.88, 8.535, 2.127]], "Si": [[10.264, 10.15, 0.048], [9.271, 3.859, 6.462], [3.193, 3.41, 3.994], [3.112, 2.924, 1.153], [2.7, 6.491, 1.466], [9.895, 10.215, 5.87], [8.734, 1.904, 0.24], [5.512, 1.487, 3.876], [5.673, 9.939, 1.867], [7.152, 0.186, 6.125], [3.85, 8.338, 8.096], [7.469, 2.202, 8.341], [10.915, 3.336, 4.005], [2.039, 10.373, 9.441], [7.777, 8.341, 6.715], [1.578, 10.605, 4.332], [10.866, 5.784, 2.246]]}}, "structure_relaxed_by_dft": {"cubic_cell_side_angstrom": 10.811, "positions_angstrom": {"B": [[6.575, 8.078, 9.068], [2.973, 4.457, 6.294], [3.83, 0.422, 0.509], [7.607, 9.001, 0.277], [7.205, 2.911, 2.233], [0.999, 1.695, 2.345], [2.14, 6.24, 8.409], [7.008, 5.547, 6.227], [0.589, 5.314, 7.106], [3.752, 9.087, 5.405], [3.56, 5.043, 10.145]], "O": [[8.546, 0.269, 5.434], [7.596, 4.199, 1.844], [1.663, 0.685, 2.968], [1.37, 5.442, 1.606], [1.67, 4.731, 6.462], [6.67, 8.292, 10.411], [5.984, 3.11, 8.169], [7.372, 6.819, 5.976], [2.941, 8.919, 9.159], [0.03, 9.549, 1.481], [7.199, 9.626, 1.43], [7.679, 8.089, 8.269], [10.114, 4.964, 6.861], [10.749, 7.343, 2.62], [8.605, 2.864, 7.594], [10.563, 0.031, 7.096], [10.563, 2.126, 2.807], [4.83, 5.078, 9.272], [5.714, 6.221, 3.678], [0.833, 6.345, 7.954], [1.855, 7.857, 1.074], [10.36, 4.78, 3.409], [5.102, 8.407, 2.536], [5.347, 7.941, 8.52], [4.661, 10.164, 0.687], [7.748, 4.488, 5.831], [3.791, 3.959, 7.337], [3.786, 5.997, 0.413], [2.372, 5.454, 9.447], [0.699, 2.359, 7.503], [3.461, 3.847, 2.398], [7.656, 5.136, 10.263], [7.738, 1.822, 1.594], [4.28, 7.929, 4.84], [6.318, 2.736, 3.235], [9.347, 3.391, 0.262], [2.032, 0.265, 7.967], [4.09, 1.6, 1.144], [5.587, 0.133, 3.039], [3.574, 4.503, 5.066], [9.791, 0.775, 0.214], [9.48, 5.688, 1.113], [1.552, 0.899, 5.599], [8.887, 9.137, 10.612], [1.704, 9.024, 3.238], [2.732, 0.335, 10.508], [0.08, 9.988, 4.649], [3.389, 3.69, 10.571], [6.708, 9.397, 6.14], [1.568, 2.383, 1.308], [3.332, 6.727, 2.91], [3.155, 10.071, 4.713], [9.809, 2.967, 5.174], [3.965, 2.044, 4.154], [3.861, 9.198, 6.751], [9.232, 8.692, 6.254], [7.045, 0.729, 7.625], [6.05, 1.127, 5.327], [0.535, 9.852, 9.772], [3.144, 6.83, 7.658], [1.559, 3.266, 4.149], [5.86, 5.348, 7.03], [7.636, 1.828, 9.832]], "P": [[5.129, 4.381, 7.979], [1.001, 1.01, 7.036], [4.702, 7.246, 3.5], [8.439, 4.649, 0.574], [0.896, 8.472, 2.131]], "Si": [[10.188, 10.037, 0.048], [9.124, 3.801, 6.378], [3.154, 3.429, 3.929], [3.101, 2.909, 1.098], [2.679, 6.417, 1.449], [9.815, 10.139, 5.818], [8.657, 1.902, 0.262], [5.459, 1.503, 3.876], [5.649, 9.803, 1.921], [7.066, 0.173, 6.1], [3.865, 8.221, 8.026], [7.343, 2.165, 8.292], [10.772, 3.284, 3.928], [2.057, 10.242, 9.36], [7.731, 8.223, 6.654], [1.621, 10.528, 4.295], [10.704, 5.745, 2.184]]}}, "run_times": ["melt and quench on the learned potential PET-MAD-S 1.6 (with VASP's single points, to correct its pressure), 6 runs (96 to 99 atoms): 5,435 to 10,470 s each on 4 vCPUs (AMD EPYC, Intel Xeon).", "r²SCAN+rVV10 relaxation in VASP, 6 runs (96 to 99 atoms): 317 to 633 s each on 16 vCPUs (AMD EPYC, Intel Xeon).", "r²SCAN response to a field in VASP, 4 runs (96 to 99 atoms): 724 to 1,707 s each on 16 vCPUs (AMD EPYC, Intel Xeon).", "r²SCAN response to a field in VASP (again, by damped steps, as the Born charges had missed their sum rule), 3 runs (96 to 99 atoms): 1,009 to 2,431 s each on 16 vCPUs (AMD EPYC, Intel Xeon).", "r²SCAN+rVV10 force constants in VASP, 4 runs (96 to 99 atoms): 358 to 1,059 s each on 16 vCPUs (AMD EPYC, Intel Xeon).", "r²SCAN+rVV10 elastic constants in VASP, 6 runs (96 to 99 atoms): 577 to 1,020 s each on 16 vCPUs (AMD EPYC, Intel Xeon).", "HSE06 levels in VASP, 4 runs (96 to 99 atoms): 152 to 296 s each on 16 vCPUs (AMD EPYC).", "r²SCAN optical spectrum in VASP, 4 runs (96 to 99 atoms): 327 to 551 s each on 16 vCPUs (AMD EPYC, Intel Xeon)."]}